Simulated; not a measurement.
{"formula": "TiIrSi", "space_group": "Pnma", "property": "plasma frequency and Fermi velocity", "method": {"name": "r²SCAN", "program": "The DFT code and BoltzTraP2 26.3.1", "known_error": "In our tests on 28 metals, its plasma frequencies missed the measured ones by 13% in the median and were mostly too high, most of all in the magnets Fe and FeSn, at 1.7 and 2.6 times the measured."}, "notes": ["BoltzTraP2 interpolated the bands from 216 irreducible k-points. The sums over the Fermi surface are at 300 K, without spin–orbit coupling. The plasma frequency is Drude's, unscreened. All electrons are taken to have one mean free path λ, which isn't calculated. Correlations that make electrons heavier are left out."], "values": {"plasma_frequency_eV": 2.47, "rms_fermi_velocity_1e5_m_per_s": 2.07, "resistivity_times_mean_free_path_1e-16_ohm_m2": 17.9, "lowest_plasma_frequency_eV": 2.12, "highest_plasma_frequency_eV": 2.74, "resistivity_times_mean_free_path_along_best_axis_1e-16_ohm_m2": 15.1, "resistivity_times_mean_free_path_along_worst_axis_1e-16_ohm_m2": 23.9}, "structure": {"cell": {"a": 6.259, "b": 3.85, "c": 7.199}, "sites": [["Ti", "4c", 0.0229, 0.25, 0.18], ["Ir", "4c", 0.156, 0.25, 0.5621], ["Si", "4c", 0.2726, 0.25, 0.8764]], "relaxed_in": "r²SCAN", "starting_structure": "a calculated one from the Materials Project"}, "ground_state": {"method": "r²SCAN", "program": "dft", "energy_above_hull_meV_per_atom": 0, "magnetic_order": "none"}, "notes_on_the_results": {"notes": ["The plasma frequency is 2.74 eV along c, 2.50 along b and 2.12 along a, with a root mean square of 2.47.", "The resistivity times λ is 15.1 × 10⁻¹⁶ Ω m² along c, 16.8 along b and 23.9 along a, with a harmonic mean of 17.9."]}, "run_times": {"this_property": ["r²SCAN single point with band energies, 3 runs (12 atoms, 240 k-points): from 5 s (bands at 90 k-points) to 20 s (bands at 320 k-points) on 16 vCPUs, summing to 42 s.", "BoltzTraP2, band interpolation and Boltzmann transport, 2 runs (12 atoms, 6 bands): 3 s (90 irreducible k-points) and 3 s (216 irreducible k-points) on 4 vCPUs (Intel Xeon).", "Together these used 12 vCPU-minutes."]}}